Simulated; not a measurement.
{"step": "MoOBr2* → MoOBr* + Br*", "face": "hexagonal MoSi₂(10-11)", "about": "Part of a network of reactions for the thermal atomic layer deposition of MoSi2 on itself. The slab was cut from the crystal at rev-vdW-DF2's lattice (a = 4.612, c = 6.600 Å), and is 6.8 Å thick, with its lowest 45% of atoms held and Si outermost. In rev-vdW-DF2 it had the lowest surface energy, by only 0.7%, of 24 endings of 6 low-index faces that aren't polar, each in its smallest cell, at chemical potentials midway between those of the film's equilibria with its two neighbouring solids. In rev-vdW-DF2's tests of this slab with Cl, CO and an adatom, a finer k-mesh than the energies' moved an energy of adsorption by up to 0.02 eV (1.5%), a wider cell (where the site was the same) by 0.02 eV (1.3%), and more held layers by 0.03 eV (2.0%), where the percentages are of those energies' mean size. The solid MoSi2 of a cycle's reactions is the usual form, against which this one's static energy is +0.028 eV an atom in rev-vdW-DF2. The film is taken to be this form of the crystal, though it may grow in another, or be amorphous.", "method": "Plane-wave PAW DFT in our DFT code. rev-vdW-DF2 made the structures and vibrations, from starts that learned potentials proposed, and r²SCAN+rVV10, optB88-vdW and RPBE are single points on those structures. optB88-vdW is close kin to rev-vdW-DF2, so their agreement shows little, and RPBE has no dispersion, so it binds large fragments too weakly. A star marks what is adsorbed. Each fragment is alone in its cell on a clean face, where a film that grows is crowded and rough. Energies are electronic, with no zero-point energy unless they say so. The slab is Mo18Si42, with its lowest 27 atoms held, in a cell of 1.07 nm² by 22.5 Å, with a dipole correction. Its k-mesh is 2×2 shifted for structures and 3×3 for energies, which are extrapolated from a Gaussian smearing of 0.2 eV. Each energy had a search for lower electronic states. rev-vdW-DF2's also tested for a magnet, and the other methods have spin only where it found one. Wavenumbers are with the slab held still, so by the reduced mass the stretch of a bond to one of its atoms is too low, by up to about half where that atom is much the lighter. Reactants and products are each at their lowest found, and apart, from runs that aren't among those timed here. Atoms count as bonded within 1.22 times the sum of their covalent radii plus 0.1 Å, and hollows of different stacking aren't told apart.", "search": "The learned potential PET-MAD began 18 scans and 40 guesses with the bonds half made, and refined the lowest, which it also tried at 24 other places. Another learned potential climbed from 32 copies of the lowest tops. DFT tried 4 of the lowest paths, and a lower one may exist. Moves between sites and conformers are taken to be faster than the step. One calculator jumped between all these structures, which is the likely cause of any warning on its trajectory's energy.", "known_errors": ["Against 15 barriers of small molecules on Ru, Rh, Ir and NiAl, derived from measurements (three are those of functionals that match molecular beams, one of them RPBE), the mean absolute error was 0.41 eV (46% of the mean size) in rev-vdW-DF2, 0.50 (55%) in r²SCAN+rVV10, 0.35 (39%) in optB88-vdW and 0.16 (18%) in RPBE. On average rev-vdW-DF2 put the 7 from the gas 0.56 eV (77%) too low, the 5 splittings on the surface 0.29 eV (31%) too low and the 3 recombinations 0.28 eV (22%) too high. In rev-vdW-DF2, 29 differences between them of over 0.2 eV (0.87 on average) were 58% off, and 86% had the right sign. So rev-vdW-DF2 missed our pass mark (0.2 eV and 25%, with differences under 50% off and 85% right in sign). RPBE met it. Trends between faces are barely tested. No measured case had a halogen, a precursor or a large ligand, or was on Mo or a silicide.", "In all 26 whole reactions that were checked against tabulated enthalpies (of metal halides, carbonyls and RuO₄), all four methods put the way from the gaseous precursor to the film too far uphill, by a mean 1.6 to 1.9 eV a molecule (47% to 57% of the mean size). Their spread doesn't show this error, and how it's shared among the steps is unknown.", "A random 162 steps were searched again on PET-MAD alone, about three times as hard and from another seed. In rev-vdW-DF2 its top was over 0.1 eV lower (about 14% of a typical barrier) in 24, and that much higher in 11. Only 10 of the lower ones were converged saddles that lead to the products, and those were at most 0.5 eV lower.", "As a test of the program alone, VASP made r²SCAN+rVV10 single points on the same structures for 1099 steps of smaller fragments without spin. Its barriers differed from our DFT code's by a mean 0.004 eV (0.6% of their mean size), and by at most 0.03."], "outcome": "The top is a saddle that was converged on DFT's forces, with a negative curvature along its mode. DFT relaxations from its two sides gave the structures before and after it. Those could stop at 0.05 eV/Å, so either may be a shelf and no true minimum.", "top_above_the_reactants_eV": {"rev-vdW-DF2": 0.67, "r²SCAN+rVV10": 0.62, "optB88-vdW": 0.71, "RPBE": 0.77, "range": "0.15 eV, 22% of their mean size (0.09 eV without RPBE)"}, "reaction_energy_eV": {"rev-vdW-DF2": -0.08, "r²SCAN+rVV10": -0.13, "optB88-vdW": -0.07, "RPBE": 0.1, "range": "0.23 eV, of values near zero (0.06 eV without RPBE)", "signs": "differ, but only by RPBE's"}, "rates": {"about": "By transition-state theory, at kT/h over the highest in free energy of the top and the two sides, with no tunnelling, diffusion or count of equivalent paths. Where two fragments meet, a constant is per site, and is to be multiplied by both coverages. The adsorbate's atoms vibrate harmonically on a rigid slab, with imaginary modes and those under 50 cm⁻¹ raised to that, which understates the entropy of what is loosely bound.", "°C": [200, 300, 400], "forward": {"rev-vdW-DF2_zero_point_change_to_the_top_eV": -0.01, "rev-vdW-DF2_prefactor_over_the_top_at_300_°C_per_s": "1.4e+12", "log10_rate_constant_per_s": {"rev-vdW-DF2": [5.0, 6.3, 7.2], "r²SCAN+rVV10": [5.6, 6.7, 7.6], "optB88-vdW": [4.6, 5.9, 6.9], "RPBE": [4.0, 5.5, 6.5], "range": [1.6, 1.2, 1.1], "range_without_RPBE": [1.0, 0.8, 0.7]}}, "backward": {"rev-vdW-DF2_zero_point_change_to_the_top_eV": -0.01, "rev-vdW-DF2_prefactor_over_the_top_at_300_°C_per_s": "3.5e+12", "log10_rate_constant_per_s": {"rev-vdW-DF2": [4.6, 6.0, 7.0], "r²SCAN+rVV10": [4.6, 6.0, 7.0], "optB88-vdW": [4.3, 5.7, 6.8], "RPBE": [5.5, 6.7, 7.6], "range": [1.2, 1.0, 0.8], "range_without_RPBE": [0.3, 0.3, 0.2]}}}, "in_rev-vdW-DF2": {"apart": {"MoOBr2*": "Mo to 2 Mo and 3 Si; Br to 1 Si; O to 1 Mo and 1 Si", "MoOBr*": "Mo to 2 Mo and 3 Si; Br to 1 Si; O to 1 Mo and 1 Si", "Br*": "Br to 1 Mo and 1 Si"}, "along_the_path": {"before": {"eV_against_the_top_on_the_structures_mesh": -0.18, "parting_Mo1–Br3_Å": 2.72, "bonded": "Mo to 2 Mo and 3 Si; Br to 1 Si (×2); O to 1 Mo and 1 Si"}, "top": {"eV_against_the_top_on_the_structures_mesh": 0.0, "parting_Mo1–Br3_Å": 3.27, "bonded": "Mo to 2 Mo and 3 Si; Br to 1 Si (×2); O to 1 Mo and 1 Si"}, "after": {"eV_against_the_top_on_the_structures_mesh": -0.47, "parting_Mo1–Br3_Å": 4.22, "bonded": "Mo to 2 Mo and 3 Si; Br to 1 Si; Br to 2 Si; O to 1 Mo and 1 Si"}}, "at_the_top": {"bonds_to_the_slab_Å": {"Mo1–Mo(s)": [2.42, 2.74], "Mo1–Si(s)": [2.46, 2.68, 3.09], "Br2–Si(s)": [2.55], "Br3–Si(s)": [2.32], "O4–Si(s)": [1.72], "O4–Mo(s)": [2.16]}, "own_bonds_Å": {"Mo1–Br2": 2.65, "Mo1–O4": 2.04}, "bader_charge_e": -1.69, "bader_charges_e": {"Mo1": 0.73, "Br2": -0.5, "Br3": -0.57, "O4": -1.35}, "work_function_eV": {"clean": 5.07, "with_it": 4.77}, "d_band_centre_of_the_bonded_atoms_when_clean_eV": -0.19, "largest_move_of_a_slab_atom_Å": 0.6, "wavenumbers_cm-1": "70i 47 77 91 121 161 170 182 211 335 383 598", "structure_Å": "Mo1 0.00 0.00 0.58; Br2 -1.28 -1.88 1.95; Br3 2.37 -1.61 2.15; O4 -1.86 0.83 0.53; Mo(s) 0.33 -0.99 -1.61; Mo(s) -0.98 1.89 -1.14; Si(s) -1.78 -2.27 -0.52; Si(s) 1.59 1.67 -0.29; Si(s) 2.40 -0.98 -0.08; Si(s) -3.45 0.36 0.09"}}, "notes_on_the_results": {"doubts": ["Br* moves an atom of the slab by 0.8 Å, so it doesn't simply lie on the face as that was cut."]}, "run_times": ["a search for a fragment's poses with the learned potential PET-MAD (64 atoms): 517 s on 16 vCPUs (Intel Xeon).", "a search for a step's saddles with the learned potential PET-MAD (64 atoms): 739 s on 16 vCPUs (AMD EPYC).", "rev-vdW-DF2 search for a saddle and its ends in our DFT code, with the learned potential PET-MAD choosing the steps, 2 runs (64 atoms): 181 to 1,220 s each on 16 vCPUs (AMD EPYC, Intel Xeon).", "rev-vdW-DF2 relaxation of a slab in our DFT code (60 atoms): 35 s on 16 vCPUs (Intel Xeon).", "rev-vdW-DF2 single point on a slab in our DFT code, with a search for lower electronic states, 3 runs (60 to 64 atoms): 17 to 485 s each on 16 vCPUs (AMD EPYC, Intel Xeon).", "r²SCAN+rVV10 single point on a slab in our DFT code, with a search for lower electronic states, 2 runs (60 to 64 atoms): 61 to 225 s each on 16 vCPUs (AMD EPYC, Intel Xeon).", "optB88-vdW single point on a slab in our DFT code, with a search for lower electronic states, 2 runs (60 to 64 atoms): 72 to 101 s each on 16 vCPUs (Intel Xeon).", "RPBE single point on a slab in our DFT code, with a search for lower electronic states, 2 runs (60 to 64 atoms): 25 to 34 s each on 16 vCPUs (AMD EPYC, Intel Xeon).", "searches for saddles and their ends with a learned potential, and not DFT (64 atoms): 37 s on one shared H100.", "rev-vdW-DF2 force constants of an adsorbate by finite differences in our DFT code (64 atoms): 405 s on 16 vCPUs (Intel Xeon)."]}